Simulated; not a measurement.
{"formula": "Ca15NiIr4O24", "space_group": "C2", "property": "relaxed structure and formation energy", "method": {"name": "r²SCAN+U (U = 2.4 eV on Ni)", "program": "Our DFT code, and our DFT code for spin–orbit coupling, in r²SCAN's locally collinear form", "known_error": "On oxides and halides with a U in our tests, it missed measured formation enthalpies by 0.03 eV per atom and volumes by 1% on average. Its competing phases and elements may have used any of our builds. Put on one zero, their energies agreed within 0.13 meV per atom in nine of ten, but about one magnetic run in fifty ended in another state."}, "notes": ["A learned potential took the relaxation's first steps, and DFT finished it. No distortion of lower symmetry was looked for, except any that an order of spins or orbitals brings, so the crystal may be unstable against one.", "The values with spin–orbit coupling rest on a further run, with no atom moved and the spins started along c. All the others leave it out. In our tests on six compounds, our DFT code and VASP differed by 0.01 eV per atom on average in the coupling's effect on the formation energy.", "The hull is built from a list of measured and predicted phases of these elements, in the same method. Most of those were relaxed by a learned potential and then loosely by DFT, which in a few left the potential's cell as it was.", "The energies of the metals with a U, and of O₂, F₂ and Cl₂, each have a shift that is fitted to measured formation enthalpies.", "A label such as Ca1 counts that element's sites, in the structure's order.", "The formation energy is relative to fcc Ca, Ni's fitted energy, fcc Ir and O₂'s fitted energy.", "Its two gaps alone don't show whether spin–orbit coupling has inverted the bands.", "The magnetic orders were compared without spin–orbit coupling, which is strong on Ir, and can change which is lowest.", "r²SCAN+U can choose the wrong magnetic order, or give one to a crystal that really has none."], "caution": "Some of these results are doubtful; see the notes after them.", "values": {"formation_energy_eV_per_atom": -2.572, "energy_above_hull_meV_per_atom": 42, "band_gap_eV": 0.0, "states_at_fermi_level_per_eV_per_atom": 0.19, "unenhanced_sommerfeld_coefficient_mJ_per_K2_per_mol_of_atoms": 0.45, "density_g_per_cm3": 5.45, "volume_Å3_per_atom": 12.56, "magnetic_order": "ferrimagnetic", "kind_of_order_is_decided_in_this_method": false, "net_moment_μB_per_formula_unit": 2.0, "formation_energy_with_spin_orbit_eV_per_atom": -2.588, "band_gap_with_spin_orbit_eV": 0.28, "dimensions_of_bonding": 3, "is_polar": true, "nearest_neighbours_Å": {"Ir–O": 1.99, "Ni–O": 2.13, "Ca–O": 2.3}, "neighbours": {"Ca1 and Ca4": "6 O at 2.30 to 2.34 Å [distorted CaO₆ trigonal prism]", "Ca2, Ca3, Ca5, Ca6, Ca7 and Ca9": "8 O at 2.31 to 2.82 Å", "Ca8": "8 O at 2.40 to 2.74 Å", "Ni": "6 O (2 at 2.13, 2 at 2.16 and 2 at 2.23 Å) [distorted NiO₆ trigonal prism]", "Ir1 and Ir2": "6 O at 1.99 to 2.05 Å [IrO₆ octahedron, angles 85 to 93°]", "O1, O5 and O9": "1 Ir at 1.99 to 2.02 Å, 1 Ni at 2.13 to 2.23 Å and 4 Ca at 2.31 to 2.74 Å", "O2, O4, O6, O7, O8, O10 and O11": "1 Ir at 2.00 to 2.05 Å and 5 Ca at 2.31 to 2.73 Å", "O3 and O12": "1 Ir at 2.01 to 2.02 Å and 5 Ca (4 at 2.30 to 2.46 and 1 at 2.79 to 2.82 Å)"}, "shortest_distances_of_other_pairs_Å": {"Ni–Ir": 2.75, "Ca–Ir": 2.78, "Ca–Ni": 3.29, "Ca–Ca": 3.34}, "lowest_mixture_of_other_formulas": [{"formula": "Ca5Ir3O12", "space_group": "P-62m", "share_of_atoms": 0.519, "formation_energy_eV_per_atom": -2.248, "structure_is_from": "OQMD"}, {"formula": "CaO", "space_group": "Fm-3m", "share_of_atoms": 0.422, "formation_energy_eV_per_atom": -3.293, "structure_is_from": "the Materials Project"}, {"formula": "NiO", "space_group": "Fm-3m", "share_of_atoms": 0.045, "formation_energy_eV_per_atom": -1.234, "structure_is_from": "the Materials Project"}, {"formula": "Ir", "share_of_atoms": 0.013}], "energy_above_that_mixture_meV_per_atom": 42}, "structure": {"cell": {"a": 9.133, "b": 9.336, "c": 12.966, "beta": 91.13}, "sites": [["Ca", "2a", 0, 0, 0], ["Ca", "2a", 0, 0.3634, 0], ["Ca", "2b", 0, 0.3566, 0.5], ["Ca", "4c", 0.0026, 0.4993, 0.25], ["Ca", "4c", 0.0015, 0.1371, 0.255], ["Ca", "4c", 0.1766, 0.8239, 0.3227], ["Ca", "4c", 0.1801, 0.6824, 0.0703], ["Ca", "4c", 0.1821, 0.6831, 0.567], ["Ca", "4c", 0.1815, 0.8175, 0.8189], ["Ni", "2b", 0, 1.0046, 0.5], ["Ir", "4c", 0.2485, 0.0011, 0.6232], ["Ir", "4c", 0.2501, 0.5006, 0.874], ["O", "4c", 0.0606, 0.8944, 0.638], ["O", "4c", 0.0623, 0.8892, 0.1568], ["O", "4c", 0.0665, 0.6134, 0.4018], ["O", "4c", 0.064, 0.6129, 0.9026], ["O", "4c", 0.1216, 0.1695, 0.5812], ["O", "4c", 0.1316, 0.3249, 0.8364], ["O", "4c", 0.1311, 0.1761, 0.0879], ["O", "4c", 0.1313, 0.3238, 0.3382], ["O", "4c", 0.2331, 0.9428, 0.4756], ["O", "4c", 0.24, 0.5659, 0.7271], ["O", "4c", 0.2418, 0.9355, 0.9781], ["O", "4c", 0.2459, 0.5611, 0.2276]], "relaxed_in": "r²SCAN+U (U = 2.4 eV on Ni)", "before_relaxation": {"source": "a calculated one from the Materials Project", "space_group": "C2", "cell": {"a": 9.241, "b": 9.386, "c": 13.135, "beta": 91.35}, "sites": [["Ca", "2a", 0, 0, 0], ["Ca", "2a", 0, 0.3613, 0], ["Ca", "2b", 0, 0.3544, 0.5], ["Ca", "4c", 0.0008, 0.4998, 0.2502], ["Ca", "4c", 0.0017, 0.1367, 0.2548], ["Ca", "4c", 0.1748, 0.8227, 0.3227], ["Ca", "4c", 0.181, 0.6809, 0.0704], ["Ca", "4c", 0.1811, 0.6823, 0.567], ["Ca", "4c", 0.1827, 0.819, 0.82], ["Ni", "2b", 0, 0.9998, 0.5], ["Ir", "4c", 0.2484, 0.0003, 0.6233], ["Ir", "4c", 0.25, 0.4996, 0.8743], ["O", "4c", 0.0594, 0.8942, 0.6412], ["O", "4c", 0.0638, 0.8882, 0.1555], ["O", "4c", 0.0653, 0.6116, 0.4022], ["O", "4c", 0.066, 0.6123, 0.9032], ["O", "4c", 0.1211, 0.1679, 0.5817], ["O", "4c", 0.1294, 0.3235, 0.8385], ["O", "4c", 0.1296, 0.1758, 0.0893], ["O", "4c", 0.1298, 0.3247, 0.339], ["O", "4c", 0.2302, 0.9378, 0.4764], ["O", "4c", 0.2402, 0.5649, 0.7266], ["O", "4c", 0.241, 0.935, 0.9771], ["O", "4c", 0.243, 0.5631, 0.2277]]}}, "notes_on_the_results": {"notes": ["The states at the Fermi level are averaged over about 0.1 eV. Its bands overlap so little that this average may be what gives it most of them, so they and the Sommerfeld coefficient are only rough.", "Through its 6 to 8 O, each Ca shares faces with 0 to 4 Ca and 2 Ir, edges with 5 to 9 Ca and 0 to 2 Ni, and corners with 4 to 6 Ca, 0 to 2 Ni and 0 to 2 Ir. Through its 6 O, Ni shares faces with 2 Ir, edges with 9 Ca, and corners with 6 Ca. Through its 6 O, Ir1 shares faces with 7 Ca and 1 Ni, and corners with 6 Ca. Through its 6 O, Ir2 shares faces with 8 Ca, and corners with 6 Ca.", "No other structure of this formula was found to lie lower.", "The magnetic order is undecided, since the lowest states are too close to rank with confidence.", "Occupations of the d shells' natural orbitals, out of 1 for each spin, with U = 2.4 eV on Ni: Ni, majority 1.00 × 4, 0.99 and minority 1.00 × 2, 0.99, 0.16, 0.15.", "The electrons with a U may settle in several states, and this is the lowest that a search found in this cell.", "It has no gap, as the valence and conduction bands overlap, by at least 0.04 eV.", "The crystal comes out as a metal with its U, which suits insulators: a U favours moments, and an order of charges or orbitals that would open a gap can be missed.", "That build's U acts on slightly different orbitals, and its runs started from the ground state's moments, but not from its filling of the orbitals. The run with the coupling has a gap of 0.28 eV, and the ground state has none without it, where one under 0.05 eV counts as none. With the coupling, single spins ended up to 48° from their starting order and axis, so its changes include that. The spins' common axis was held where it started, and another may be lower in energy. Of the run without the coupling, our DFT code warned, as it usually does for a metal with a U, that a state with another order of spins, orbitals or charges may be lower and have a gap.", "With spin–orbit coupling, Ir's spin density can point many ways within each atom, and r²SCAN has no unique form for that. The run with it takes the locally collinear form, which follows the spin's direction at each point. The gap and Ir's spin can depend strongly on that choice, and on the code. The projected form, which is our DFT code's default and takes only the spin along one axis, tends to give narrower gaps, and the multicollinear form wider ones. None is known to be the most accurate. We haven't tested this form's energies or densities of states against another code."]}, "run_times": {"relaxation_and_ground_state": ["The learned potential PET-OMat, first guess at the structure, which DFT may not use (44 atoms): 12 s on 4 vCPUs (AMD EPYC).", "Our DFT code, r²SCAN+U single point, 31 runs: from 22 s (44 atoms, 16 k-points, spin-polarised) to 4.7 min (44 atoms, 192 k-points, spin-polarised) on 16 vCPUs, summing to 46 min.", "Our DFT code, r²SCAN+U single point, 2 runs (44 atoms, 8 k-points, spin-polarised, light settings): 65 to 77 s each on 4 vCPUs (Intel Xeon).", "Our DFT code, r²SCAN+U search for the lowest filling of the orbitals, 2 runs (44 atoms, 9 k-points, spin-polarised, light settings): 3.3 to 22 min each on 4 vCPUs (Intel Xeon).", "Our DFT code, r²SCAN+U relaxation, 3 runs (spin-polarised): from 2.5 min (44 atoms, 64 k-points, 9 steps) to 5.0 min (88 atoms, 24 k-points, 6 steps) on 16 vCPUs, summing to 11 min.", "Our DFT code, r²SCAN+U single point with band energies, 4 runs (44 atoms, 196 k-points, spin-polarised): from 2.9 min (bands at 26 k-points) to 4.6 min (bands at 133 k-points) on 16 vCPUs (AMD EPYC), summing to 15 min.", "Our DFT code, r²SCAN+U single point with band energies (44 atoms, 45 k-points, bands at 17 k-points, with the density of states on a finer mesh, spin-polarised): 4.3 min on 16 vCPUs (Intel Xeon).", "Our DFT code, r²SCAN+U+SOC single point with band energies (44 atoms, 45 k-points, bands at 17 k-points, with a search for the band edges over many further k-points, with the density of states on a finer mesh): 3.4 h on 16 vCPUs (Intel Xeon).", "Together these used 77 vCPU-hours."]}}